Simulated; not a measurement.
{"material": "amorphous Ti₀.₆Nb₀.₄O₂.₂ on 4H-SiC", "family": "amorphous insulators on GaN and silicon carbide", "design": {"channel": "4H-SiC", "host": "Ti", "guest": "Nb", "share": 0.4, "nitrogen": 0}, "what": "one cell of amorphous Ti₀.₆Nb₀.₄O₂.₂", "formula": "Nb12Ti18O66", "method": "Quenched from the melt with the learned potential PET-MAD, which also gave the vibrations, and relaxed with its cell in r²SCAN (our DFT code). The gap with vibrations is from one snapshot, so its difference from the gap at rest is noisy. A gap is at Γ. It passes over one filled level for every 20 anions, and up to as many empty ones that are spread over fewer than ten atoms. The optical permittivity is from r²SCAN in VASP.", "check_against_measurements": {"summary": "Barriers for holes were compared with 18 photoemission values from three groups, mostly of simple oxides on GaN. A change of insulator within one group's values was 0.63 eV off, against 1.03 eV for predicting no change, but among the metal oxides alone it was hardly better than predicting no change. Barriers for electrons failed the same check (1.6 eV off, no better than no change), and oxynitrides, the interface's own dipole and the other properties are unchecked.", "properties": {"barrier for holes": {"bar": "missed, with an error in a change of 0.63 eV, where 0.5 was allowed and predicting no change gives 1.03", "least_change_taken_as_resolved": "0.65 eV"}}, "failed": {"barrier for electrons": "an error in a change of 1.63 eV, against a bar of 0.50 and 1.60 for predicting no change"}}, "known_limit": "Against 12 measured cases on GaN and SiC, ten of this method's conduction edges were within about 0.8 eV, as often high as low. MgO's was about 3 eV too low, and that of an oxide of Al and Ti 1.5 eV too high. So a change in the barrier for electrons between insulators was no better than predicting none.", "caveats": ["By our own rule, a cell is partly crystallised if its cations' strongest Bragg peak is over half a perfect crystal's. Glassy ones have 0.15 to 0.4 of it, and some lie between.", "The hybrid's gaps of these glasses can miss those of real films by about 2 eV either way. Silica's is 9.9 eV against a measured 8.9 (Afanas'ev and Stesmans, 2000), and MgO's barriers on GaN are 2.3 eV for holes and 0.1 for electrons, against a measured 1.2 and 2.8 (Supardan and colleagues, 2019)."], "quench_ps": 14.1, "partly_crystallised": false, "density_g_cm3": 3.298, "optical_permittivity_zz": 4.254, "gap_ev": {"r2scan": 3.384, "hse06": 4.523, "dielectric_dependent_pbe0": 5.145, "dielectric_dependent_pbe0_with_vibrations": 4.851}, "cations": {"Nb": {"anions_around": 5.583, "median_bond_angstrom": 1.961}, "Ti": {"anions_around": 5.167, "median_bond_angstrom": 1.902}}, "largest_force_left_ev_angstrom": 0.046, "structure_from_learned_potential": {"lattice_angstrom": [[11.534, 0.0, 0.0], [0.0, 11.534, 0.0], [0.0, 0.0, 11.534]], "sites_fractional": [["O", 0.8011, 0.7077, 0.2862], ["Ti", 0.2425, 0.9312, 0.4705], ["O", 0.7631, 0.1555, 0.1879], ["O", 0.0262, 0.1148, 0.2839], ["Ti", 0.4328, 0.2614, 0.345], ["Ti", 0.3969, 0.9802, 0.2551], ["O", 0.4458, 0.632, 0.7704], ["O", 0.2257, 0.4969, 0.9011], ["O", 0.1477, 0.392, 0.1096], ["O", 0.8693, 0.825, 0.4816], ["Nb", 0.5265, 0.7737, 0.749], ["O", 0.047, 0.6942, 0.924], ["Ti", 0.6241, 0.6049, 0.5283], ["O", 0.3878, 0.4299, 0.3353], ["O", 0.2701, 0.9953, 0.6142], ["Nb", 0.2838, 0.4131, 0.0245], ["Nb", 0.9988, 0.4656, 0.1625], ["O", 0.3242, 0.2589, 0.9889], ["Ti", 0.5997, 0.1762, 0.1613], ["O", 0.405, 0.0036, 0.9577], ["O", 0.9381, 0.4886, 0.0112], ["Nb", 0.1434, 0.6727, 0.5799], ["O", 0.0015, 0.9949, 0.0583], ["O", 0.6365, 0.6803, 0.6617], ["O", 0.3554, 0.8423, 0.8057], ["O", 0.6879, 0.8446, 0.1086], ["O", 0.741, 0.6438, 0.9523], ["O", 0.4344, 0.2561, 0.5056], ["O", 0.775, 0.5594, 0.4655], ["O", 0.1515, 0.8814, 0.9017], ["Nb", 0.7181, 0.8049, 0.9532], ["O", 0.1376, 0.8046, 0.7058], ["O", 0.0665, 0.7165, 0.39], ["O", 0.4966, 0.3084, 0.1888], ["O", 0.2158, 0.5499, 0.4976], ["O", 0.6085, 0.4581, 0.061], ["O", 0.2135, 0.0721, 0.0989], ["O", 0.081, 0.9719, 0.4897], ["O", 0.2492, 0.7821, 0.5062], ["Ti", 0.2891, 0.1075, 0.9642], ["Nb", 0.098, 0.0028, 0.1925], ["Nb", 0.9217, 0.6723, 0.4169], ["O", 0.6588, 0.2266, 0.5795], ["O", 0.2821, 0.7115, 0.9898], ["O", 0.9633, 0.314, 0.2042], ["Ti", 0.1749, 0.7127, 0.8505], ["O", 0.8008, 0.3026, 0.3777], ["Ti", 0.5149, 0.4711, 0.1945], ["Ti", 0.0264, 0.8534, 0.99], ["O", 0.6445, 0.0037, 0.4884], ["O", 0.3999, 0.9586, 0.4227], ["O", 0.6297, 0.751, 0.4312], ["O", 0.3698, 0.514, 0.1206], ["O", 0.4667, 0.6073, 0.487], ["O", 0.8048, 0.4702, 0.1732], ["Ti", 0.8814, 0.1997, 0.2766], ["Nb", 0.7689, 0.4938, 0.0087], ["O", 0.2168, 0.08, 0.8291], ["O", 0.9477, 0.5244, 0.319], ["O", 0.118, 0.8264, 0.1319], ["Nb", 0.2323, 0.707, 0.1538], ["O", 0.5055, 0.0561, 0.1603], ["O", 0.3606, 0.8563, 0.1409], ["O", 0.2127, 0.6064, 0.7208], ["O", 0.8459, 0.094, 0.4174], ["O", 0.527, 0.7795, 0.9441], ["Nb", 0.9404, 0.9549, 0.4183], ["O", 0.985, 0.6339, 0.5747], ["O", 0.664, 0.8576, 0.8069], ["O", 0.5426, 0.8878, 0.2937], ["O", 0.3114, 0.6737, 0.2908], ["O", 0.4913, 0.8532, 0.6151], ["O", 0.1166, 0.5984, 0.1628], ["Ti", 0.5745, 0.3408, 0.9172], ["O", 0.3516, 0.1436, 0.2981], ["Ti", 0.7767, 0.4558, 0.3381], ["O", 0.545, 0.2709, 0.7792], ["Ti", 0.5453, 0.8906, 0.4649], ["O", 0.2239, 0.9512, 0.3001], ["O", 0.5624, 0.6424, 0.203], ["O", 0.3793, 0.4068, 0.6754], ["O", 0.5854, 0.1896, 0.3409], ["Ti", 0.6918, 0.1528, 0.4535], ["Ti", 0.3512, 0.5082, 0.7856], ["Ti", 0.3438, 0.5645, 0.4061], ["Nb", 0.6499, 0.7609, 0.2535], ["O", 0.8695, 0.8494, 0.9385], ["Nb", 0.5216, 0.3238, 0.6254], ["O", 0.6029, 0.4546, 0.5904], ["O", 0.4368, 0.433, 0.905], ["O", 0.6002, 0.2195, 0.0083], ["O", 0.9632, 0.9049, 0.2731], ["Ti", 0.234, 0.9388, 0.752], ["O", 0.6231, 0.461, 0.318], ["Ti", 0.3932, 0.8472, 0.9795], ["O", 0.7299, 0.3946, 0.8904]]}, "structure_after_r2scan": {"lattice_angstrom": [[11.1, 0.269, -0.208], [0.269, 11.691, 0.118], [-0.208, 0.118, 11.779]], "sites_fractional": [["O", 0.7865, 0.7156, 0.2835], ["Ti", 0.2495, 0.9294, 0.4846], ["O", 0.7621, 0.1784, 0.1904], ["O", 0.0259, 0.0943, 0.2698], ["Ti", 0.4263, 0.2855, 0.3455], ["Ti", 0.3779, 0.0205, 0.2735], ["O", 0.4348, 0.6288, 0.7503], ["O", 0.2137, 0.4513, 0.8951], ["O", 0.1593, 0.3805, 0.1188], ["O", 0.8602, 0.8326, 0.4606], ["Nb", 0.527, 0.7633, 0.7397], ["O", 0.0183, 0.7068, 0.916], ["Ti", 0.63, 0.609, 0.5292], ["O", 0.3821, 0.4469, 0.3299], ["O", 0.2568, 0.9987, 0.6259], ["Nb", 0.2896, 0.3927, 0.0215], ["Nb", 0.0101, 0.464, 0.1638], ["O", 0.3398, 0.2398, 0.998], ["Ti", 0.5897, 0.1957, 0.1606], ["O", 0.4522, 0.9546, 0.9765], ["O", 0.9444, 0.4642, 0.0116], ["Nb", 0.1362, 0.6795, 0.5746], ["O", 0.0258, 0.0076, 0.0449], ["O", 0.6504, 0.6784, 0.6626], ["O", 0.3634, 0.8455, 0.8009], ["O", 0.6492, 0.8393, 0.1108], ["O", 0.7651, 0.6571, 0.9706], ["O", 0.4361, 0.2849, 0.5004], ["O", 0.7724, 0.5584, 0.4551], ["O", 0.1245, 0.8841, 0.873], ["Nb", 0.7016, 0.8106, 0.9635], ["O", 0.1324, 0.7993, 0.6875], ["O", 0.0688, 0.7181, 0.4064], ["O", 0.4757, 0.3241, 0.1808], ["O", 0.2224, 0.5509, 0.5104], ["O", 0.6109, 0.4709, 0.0678], ["O", 0.2617, 0.0321, 0.1241], ["O", 0.0808, 0.962, 0.4824], ["O", 0.2634, 0.7793, 0.5088], ["Ti", 0.3512, 0.0793, 0.0032], ["Nb", 0.1029, 0.9795, 0.183], ["Nb", 0.9157, 0.6704, 0.4123], ["O", 0.6654, 0.2294, 0.578], ["O", 0.2674, 0.6958, 0.9488], ["O", 0.9781, 0.3221, 0.2424], ["Ti", 0.1467, 0.7154, 0.8334], ["O", 0.805, 0.2992, 0.3883], ["Ti", 0.5156, 0.4845, 0.1912], ["Ti", 0.0182, 0.8558, 0.9819], ["O", 0.6502, 0.0145, 0.4864], ["O", 0.3979, 0.9935, 0.4409], ["O", 0.622, 0.7602, 0.4339], ["O", 0.3493, 0.5306, 0.1093], ["O", 0.472, 0.6084, 0.483], ["O", 0.816, 0.4796, 0.1739], ["Ti", 0.8907, 0.2019, 0.2804], ["Nb", 0.7746, 0.5023, 0.0116], ["O", 0.2669, 0.0586, 0.8689], ["O", 0.9517, 0.5311, 0.3263], ["O", 0.1232, 0.8157, 0.1087], ["Nb", 0.2495, 0.6786, 0.1351], ["O", 0.4828, 0.0852, 0.1532], ["O", 0.3665, 0.7909, 0.1183], ["O", 0.1898, 0.5974, 0.7272], ["O", 0.8488, 0.0907, 0.4064], ["O", 0.5332, 0.7277, 0.9301], ["Nb", 0.9426, 0.9484, 0.3978], ["O", 0.9717, 0.6378, 0.5705], ["O", 0.6468, 0.8583, 0.8149], ["O", 0.5232, 0.9065, 0.2994], ["O", 0.2872, 0.6703, 0.2884], ["O", 0.4933, 0.8542, 0.6104], ["O", 0.0981, 0.5964, 0.154], ["Ti", 0.5797, 0.3476, 0.9118], ["O", 0.3325, 0.1707, 0.3083], ["Ti", 0.7911, 0.4492, 0.3368], ["O", 0.5581, 0.2767, 0.7783], ["Ti", 0.5454, 0.9065, 0.469], ["O", 0.2362, 0.942, 0.3094], ["O", 0.5412, 0.6438, 0.2252], ["O", 0.3802, 0.4115, 0.6813], ["O", 0.5796, 0.2019, 0.3377], ["Ti", 0.6954, 0.1616, 0.4511], ["Ti", 0.3381, 0.5097, 0.7843], ["Ti", 0.3368, 0.5737, 0.4096], ["Nb", 0.6266, 0.7681, 0.2604], ["O", 0.8485, 0.8764, 0.9678], ["Nb", 0.531, 0.334, 0.6269], ["O", 0.6135, 0.4602, 0.598], ["O", 0.4372, 0.4367, 0.9101], ["O", 0.6044, 0.2302, 0.011], ["O", 0.976, 0.888, 0.2581], ["Ti", 0.2373, 0.9479, 0.7663], ["O", 0.6308, 0.4477, 0.3042], ["Ti", 0.4012, 0.8083, 0.9666], ["O", 0.7265, 0.4151, 0.8897]]}, "run_times": ["r²SCAN and HSE06 on the channel's crystal in our DFT code (8 atoms): 8 s on 16 vCPUs (Intel Xeon).", "melt, quench and vibrations of the glass with PET-MAD, 6 runs (96 atoms): 1,550 to 1,651 s each on 4 vCPUs (AMD EPYC).", "r²SCAN relaxation of the glass in our DFT code, 6 runs (96 atoms): 234 to 542 s each on 16 vCPUs (AMD EPYC).", "levels of the glass in our DFT code, once with HSE06 and twice with dielectric-dependent PBE0, 6 runs (96 atoms): 279 to 1,022 s each on 16 vCPUs (AMD EPYC, Intel Xeon).", "melt and quench of the insulator on the channel with PET-MAD, 10 runs (276 atoms): 1,375 to 1,771 s each on 16 vCPUs (AMD EPYC).", "r²SCAN relaxation of the stack in our DFT code, 10 runs (372 atoms): 291 to 764 s each on 16 vCPUs (Intel Xeon)."]}